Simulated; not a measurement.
{"material": "amorphous Zr₅₀Nb₃₅Ti₁₅ oxide", "nominal_atomic_percent": {"Nb": 11.02, "O": 68.5, "Ti": 4.72, "Zr": 15.75}, "how_its_cells_were_made": "The learned potential PET-MAD-S 1.6 cooled 6 melts of about 100 atoms (starting temperature 3600 to 4100 K) at 79 to 90 K/ps, with its pressure corrected to DFT's, to 45% of their starting temperature, and then to 300 K in a few ps. VASP, in r²SCAN+rVV10 without spin, then relaxed each glass's atoms and volume at 0 K. Springs kept the hot anions from pairing. So fast a quench leaves more disorder than a real glass has, and the composition may really crystallise or unmix.", "cell": "Number 5 of 6. One cell's values scatter about the glass's.", "atoms_in_the_cell": {"Nb": 10, "O": 67, "Ti": 5, "Zr": 16}, "structure": {"method": "A learned potential's quench, last relaxed in r²SCAN+rVV10 by our DFT code.", "cubic_cell_side_angstrom": 10.58, "positions_angstrom": {"Nb": [[8.96, 5.73, 2.61], [8.54, 2.27, 1.41], [1.75, 4.64, 2.61], [4.48, 4.6, 0.19], [0.65, 3.84, 9.9], [6.37, 0.47, 3.91], [5.48, 7.71, 0.28], [2.7, 6.19, 8.6], [4.18, 0.38, 1.0], [5.25, 2.4, 6.29]], "O": [[5.07, 3.46, 1.56], [2.01, 2.87, 2.78], [1.04, 2.96, 5.27], [7.74, 2.73, 10.19], [9.74, 0.23, 7.51], [9.72, 9.19, 10.47], [7.4, 8.61, 7.14], [2.28, 0.34, 1.48], [8.4, 4.51, 1.28], [9.83, 0.98, 4.96], [7.86, 10.02, 3.33], [9.21, 3.16, 6.55], [6.66, 2.21, 4.76], [2.29, 5.53, 4.26], [6.93, 1.92, 7.29], [10.5, 5.29, 3.5], [4.81, 0.46, 2.86], [4.31, 5.78, 7.62], [7.49, 10.55, 5.72], [4.83, 9.03, 7.12], [3.43, 8.41, 3.45], [1.16, 2.94, 8.1], [1.41, 0.06, 9.1], [5.82, 8.98, 4.5], [8.94, 0.56, 0.92], [4.78, 1.09, 7.87], [6.21, 7.63, 9.07], [7.18, 6.73, 5.55], [1.92, 5.43, 6.74], [4.34, 7.08, 5.57], [5.56, 3.76, 9.39], [9.96, 8.37, 5.68], [1.42, 8.52, 0.85], [4.99, 0.55, 5.5], [8.31, 7.48, 3.31], [3.92, 6.58, 10.16], [6.11, 5.72, 0.35], [3.2, 5.22, 1.67], [0.85, 7.73, 3.45], [7.09, 1.96, 2.52], [5.9, 4.27, 6.0], [6.94, 10.42, 8.83], [9.57, 4.14, 9.24], [0.42, 2.16, 0.11], [5.7, 7.52, 2.1], [5.98, 0.73, 0.55], [0.04, 10.12, 2.45], [9.96, 5.49, 6.07], [7.25, 8.7, 0.5], [7.28, 5.46, 7.81], [5.0, 5.52, 3.76], [2.81, 4.32, 9.71], [8.67, 6.69, 9.78], [0.87, 5.76, 9.11], [2.05, 10.42, 4.13], [2.43, 0.17, 6.77], [2.1, 7.91, 8.66], [3.79, 1.57, 10.09], [0.63, 4.84, 0.98], [4.27, 9.21, 0.35], [10.11, 8.18, 8.36], [4.27, 3.14, 4.55], [9.71, 7.1, 1.42], [7.76, 4.73, 3.88], [3.62, 3.13, 6.97], [1.94, 8.28, 6.07], [9.94, 2.46, 2.61]], "Ti": [[6.18, 10.27, 7.17], [8.83, 1.27, 6.41], [4.96, 7.43, 3.76], [0.44, 3.88, 6.59], [1.7, 9.02, 2.65]], "Zr": [[0.77, 9.43, 7.42], [0.77, 1.42, 3.75], [8.09, 8.55, 5.1], [3.77, 4.97, 5.62], [5.85, 7.08, 7.09], [6.1, 1.73, 9.46], [3.48, 9.46, 5.4], [2.73, 1.5, 8.23], [0.53, 0.13, 0.38], [0.77, 6.8, 5.24], [7.97, 4.82, 6.03], [7.66, 4.87, 9.73], [0.17, 7.35, 10.2], [5.87, 3.74, 3.43], [8.81, 9.0, 1.82], [8.14, 8.59, 9.11]]}}, "density": {"method": "The volume that VASP's r²SCAN+rVV10 gave after the learned potential's quench.", "known_error": "It was 4% from the measured density (root mean square) in 45 oxide glasses and dense films.", "g_per_cm3": 5.19}, "thermal_conductivity": {"method": "Calculated by the harmonic theory of Allen and Feldman, in r²SCAN+rVV10 without spin, by our plane-wave PAW DFT code. That relaxed the cell's atoms again at its volume, to 0.003 eV/Å, and found its force constants by perturbation theory, at 500 eV and Γ. They were interpolated to 4×4×4 wavevectors, with the long-ranged forces of the Born charges. A mode's diffusivity sums its couplings to the others by the heat flux, and we gave that sum's delta function a Gaussian's standard deviation of 1.2 meV, which is four spacings of the lower half of the modes. The modes have Bose–Einstein statistics, and the structure is frozen at every temperature. Anharmonicity, the long free paths of sound waves, any electrons' heat and a film's interfaces are left out.", "known_error": "It usually reads low, and it failed its check on films. For about 55 bulk oxide glasses at room temperature, it gave a median 0.8 of the measured value, and 0.65 to 1.1 for eight in ten. About a quarter of those were measured as diffusivities, which we multiplied by our own heat capacities. For 19 oxide and nitride films the median was 0.8 too, but that range was 0.5 to 1.6, and it predicted the changes between one laboratory's films no better than assuming none. In–Zn and In–Ga–Zn oxides read 0.45 to 0.75, and no oxide of Hf or Zr could be checked. Other temperatures are nearly unchecked, and the cold values can be much lower still, as Si₃N₄'s was at 100 K.", "cautions": ["Some of these results are doubtful; see the notes after them."], "at_300_k_w_per_m_k": 1.05, "along_x_y_and_z_at_300_k_w_per_m_k": [1.03, 1.03, 1.1], "by_temperature_w_per_m_k": {"100 K": 0.497, "150 K": 0.711, "200 K": 0.865, "250 K": 0.975, "300 K": 1.05, "400 K": 1.15, "500 K": 1.2, "600 K": 1.24}, "notes_on_the_results": {"cautions": ["In this cell, some interpolated modes away from Γ are imaginary, and are left out."]}}, "dielectric_response": {"method": "Perturbation theory in r²SCAN+rVV10 by our DFT code, on a shifted 2×2×2 mesh, with the ions' part from the harmonic modes at Γ. One soft mode can dominate that part in a cell.", "known_error": "These weren't themselves checked against measurements. In 356 oxide cells both constants were a median 2% above those of a method in VASP, whose static constant erred by about 25% against measured oxides. That one was 1.6 to 1.8 times too high for five of nine films with much La or Zr, and only 0.4 to 0.6 of the four highest measured constants, those of Nb₂O₅, SrTa₂O₆, LaLuO₃ and a bismuth borate.", "electronic_dielectric_constant": 5.12, "static_dielectric_constant": 27.7, "mean_born_charges_e": {"Nb": 6.14, "O": -2.61, "Ti": 4.84, "Zr": 5.58}}, "run_times": ["r²SCAN+rVV10 relaxation, perturbation theory with a field and Allen–Feldman sums in our DFT code (98 atoms): 506 s on 16 vCPUs (AMD EPYC)."]}